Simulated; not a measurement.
{"step": "CH3CH(CH3)NCCHNC(CH3)CH3* → CH3CH(CH3)NCCHN* + CH3CCH3*", "face": "CoSi(100)", "about": "Part of a network of reactions for the thermal atomic layer deposition of CoSi on itself. The slab was cut from the crystal at rev-vdW-DF2's lattice (a = 4.419 Å), and is 7.5 Å thick, with its lowest 50% of atoms held and Co and Si outermost. In rev-vdW-DF2 it had the lowest surface energy, by only 1 to 3%, of 29 endings of 6 low-index faces that aren't polar, each in its smallest cell, at chemical potentials midway between those of the film's equilibria with its two neighbouring solids. In rev-vdW-DF2's tests of this slab with Cl, CO and an adatom, a finer k-mesh than the energies' moved an energy of adsorption by up to 0.008 eV (0.5%), a wider cell (where the site was the same) by 0.005 eV (0.3%), and more held layers by 0.01 eV (0.7%), where the percentages are of those energies' mean size. The clean slab has no moment in rev-vdW-DF2, but r²SCAN+rVV10 has a magnetic state that is 20 meV an atom lower, which isn't used.", "method": "Plane-wave PAW DFT in our DFT code. rev-vdW-DF2 made the structures and vibrations, from starts that learned potentials proposed, and r²SCAN+rVV10, optB88-vdW and RPBE are single points on those structures. optB88-vdW is close kin to rev-vdW-DF2, so their agreement shows little, and RPBE has no dispersion, so it binds large fragments too weakly. A star marks what is adsorbed. Each fragment is alone in its cell on a clean face, where a film that grows is crowded and rough. Energies are electronic, with no zero-point energy unless they say so. The slab is Co64Si64, with its lowest 64 atoms held, in a cell of 1.56 nm² by 25 Å, with a dipole correction. Its k-mesh is 2×2 shifted for structures and 2×2 shifted for energies, which are extrapolated from a Gaussian smearing of 0.2 eV. Each energy had a search for lower electronic states. rev-vdW-DF2's also tested for a magnet, and the other methods have spin only where it found one. Wavenumbers are with the slab held still, so by the reduced mass the stretch of a bond to one of its atoms is too low, by up to about half where that atom is much the lighter. Reactants and products are each at their lowest found, and apart, from runs that aren't among those timed here. Free molecules and solids were relaxed in rev-vdW-DF2 too, in cells and meshes of their own, and each method has one cutoff for them and the slab. Atoms count as bonded within 1.22 times the sum of their covalent radii plus 0.1 Å, and hollows of different stacking aren't told apart.", "search": "The learned potential PET-MAD began 18 scans and 40 guesses with the bonds half made, and refined the lowest, which it also tried at 24 other places. Another learned potential climbed from 32 copies of the lowest tops. DFT tried 3 of the lowest paths, and a lower one may exist. Moves between sites and conformers are taken to be faster than the step. One calculator jumped between all these structures, which is the likely cause of any warning on its trajectory's energy.", "known_errors": ["Against 15 barriers of small molecules on Ru, Rh, Ir and NiAl, derived from measurements (three are those of functionals that match molecular beams, one of them RPBE), the mean absolute error was 0.41 eV (46% of the mean size) in rev-vdW-DF2, 0.50 (55%) in r²SCAN+rVV10, 0.35 (39%) in optB88-vdW and 0.16 (18%) in RPBE. On average rev-vdW-DF2 put the 7 from the gas 0.56 eV (77%) too low, the 5 splittings on the surface 0.29 eV (31%) too low and the 3 recombinations 0.28 eV (22%) too high. In rev-vdW-DF2, 29 differences between them of over 0.2 eV (0.87 on average) were 58% off, and 86% had the right sign. So rev-vdW-DF2 missed our pass mark (0.2 eV and 25%, with differences under 50% off and 85% right in sign). RPBE met it. Trends between faces are barely tested. No measured case had a halogen, a precursor or a large ligand, or was on Mo or a silicide.", "A random 162 steps were searched again on PET-MAD alone, about three times as hard and from another seed. In rev-vdW-DF2 its top was over 0.1 eV lower (about 14% of a typical barrier) in 24, and that much higher in 11. Only 10 of the lower ones were converged saddles that lead to the products, and those were at most 0.5 eV lower.", "As a test of the program alone, VASP made r²SCAN+rVV10 single points on the same structures for 1099 steps of smaller fragments without spin. Its barriers differed from our DFT code's by a mean 0.004 eV (0.6% of their mean size), and by at most 0.03."], "outcome": "The top is a saddle that was converged on DFT's forces, with a negative curvature along its mode. DFT relaxations from its two sides gave the structures before and after it. Those could stop at 0.05 eV/Å, so either may be a shelf and no true minimum.", "top_above_the_reactants_eV": {"rev-vdW-DF2": 1.3, "r²SCAN+rVV10": 1.5, "optB88-vdW": 1.11, "RPBE": 0.84, "range": "0.66 eV, 56% of their mean size (0.39 eV without RPBE)"}, "top_above_the_free_molecule_eV": {"rev-vdW-DF2": -2.34, "r²SCAN+rVV10": -2.57, "optB88-vdW": -2.43, "RPBE": -0.34, "range": "2.23 eV, 116% of their mean size (0.23 eV without RPBE)", "signs": "agree"}, "reaction_energy_eV": {"rev-vdW-DF2": 0.17, "r²SCAN+rVV10": -0.01, "optB88-vdW": 0.18, "RPBE": 0.09, "range": "0.19 eV, 169% of their mean size (0.19 eV without RPBE)", "signs": "too near zero to tell"}, "rates": {"about": "By transition-state theory, at kT/h over the highest in free energy of the top and the two sides, with no tunnelling, diffusion or count of equivalent paths. Where two fragments meet, a constant is per site, and is to be multiplied by both coverages. The adsorbate's atoms vibrate harmonically on a rigid slab, with imaginary modes and those under 50 cm⁻¹ raised to that, which understates the entropy of what is loosely bound.", "°C": [200, 300, 400], "forward": {"rev-vdW-DF2_zero_point_change_to_the_top_eV": -0.1, "rev-vdW-DF2_prefactor_over_the_top_at_300_°C_per_s": "5.0e+13", "log10_rate_constant_per_s": {"rev-vdW-DF2": [0.8, 3.1, 4.8], "r²SCAN+rVV10": [-1.4, 1.3, 3.2], "optB88-vdW": [2.8, 4.8, 6.2], "RPBE": [5.6, 7.1, 8.2], "range": [7.0, 5.8, 5.0], "range_without_RPBE": [4.2, 3.5, 3.0]}}, "backward": {"rev-vdW-DF2_zero_point_change_to_the_top_eV": 0.0, "rev-vdW-DF2_prefactor_over_the_top_at_300_°C_per_s": "4.0e+13", "log10_rate_constant_per_s": {"rev-vdW-DF2": [1.5, 3.6, 5.2], "r²SCAN+rVV10": [-2.6, 0.3, 2.3], "optB88-vdW": [3.6, 5.4, 6.7], "RPBE": [5.5, 6.9, 8.0], "range": [8.1, 6.6, 5.7], "range_without_RPBE": [6.2, 5.1, 4.4]}}, "from_the_gas": {"about": "Of an ideal gas that is trapped at every collision, and then either leaves or takes this step, on 15 sites a nm².", "collisions_per_site_and_s_at_10_Pa": [6900.0, 6200.0, 5800.0], "log10_chance_per_collision": {"rev-vdW-DF2": [0.0, 0.0, 0.0], "r²SCAN+rVV10": [0.0, 0.0, 0.0], "optB88-vdW": [0.0, 0.0, 0.0], "RPBE": [-4.0, -4.6, -5.0], "range": [4.0, 4.6, 5.0], "range_without_RPBE": [0.0, 0.0, 0.0]}}}, "in_rev-vdW-DF2": {"apart": {"CH3CH(CH3)NCCHNC(CH3)CH3*": "C to 1 Co; N to 1 Co and 1 Si (×2); C to 2 Co", "CH3CH(CH3)NCCHN*": "N to 1 Si; C to 1 Co (×2); N to 1 Co and 1 Si", "CH3CCH3*": "C to 1 Co; H to 1 Co; C to 1 Co and 1 Si"}, "along_the_path": {"before": {"eV_against_the_top_on_the_structures_mesh": -0.56, "parting_C5–N10_Å": 1.49, "bonded": "C to 1 Co (×2); N to 1 Si (×2)"}, "top": {"eV_against_the_top_on_the_structures_mesh": 0.0, "parting_C5–N10_Å": 2.13, "bonded": "C to 1 Co (×2); N to 1 Si (×2)"}, "after": {"eV_against_the_top_on_the_structures_mesh": -0.15, "parting_C5–N10_Å": 2.82, "bonded": "C to 1 Co; N to 1 Si (×2); C to 1 Co and 1 Si"}}, "at_the_top": {"bonds_to_the_slab_Å": {"C5–Co(s)": [1.89], "N10–Si(s)": [1.8], "C13–Co(s)": [1.86], "N14–Si(s)": [1.87]}, "own_bonds_Å": {"C1–C5": 1.5, "C5–C6": 1.5, "N10–C11": 1.3, "C11–C13": 1.48, "C13–N14": 1.34, "N14–C15": 1.47, "C15–C17": 1.53, "C15–C21": 1.53}, "bader_charge_e": -1.4, "bader_charges_e": {"C1": 0.02, "C5": -0.11, "C6": 0.04, "N10": -1.37, "C11": 0.61, "C13": 0.31, "N14": -1.38, "C15": 0.35, "C17": 0.02, "C21": 0.02}, "work_function_eV": {"clean": 4.79, "with_it": 4.0}, "d_band_centre_of_the_bonded_atoms_when_clean_eV": -1.05, "largest_move_of_a_slab_atom_Å": 0.24, "wavenumbers_cm-1": "198i 46 67 69 93 107 148 163 203 215 230 240 254 257 265 290 322 373 387 409 455 463 485 528 648 695 822 849 865 876 903 910 927 961 986 1022 1105 1125 1135 1145 1152 1255 1291 1312 1325 1339 1346 1361 1373 1388 1406 1413 1423 1425 1434 1435 1439 1445 2894 2899 2900 2923 2930 2943 2950 2955 2987 2988 3001 3006 3008 3023", "structure_Å": "C1 0.00 0.00 2.80; H2 1.04 -0.36 2.95; H3 -0.45 0.14 3.80; H4 0.06 0.97 2.28; C5 -0.72 -1.05 2.00; C6 -1.15 -2.24 2.81; H7 -1.88 -2.87 2.28; H8 -0.25 -2.86 2.98; H9 -1.57 -1.95 3.79; N10 -2.63 -0.11 1.93; C11 -3.25 0.89 2.48; H12 -3.25 1.01 3.57; C13 -3.97 1.85 1.61; N14 -5.08 2.54 1.91; C15 -5.77 2.63 3.21; H16 -5.03 2.39 3.99; C17 -6.92 1.63 3.28; H18 -6.57 0.60 3.09; H19 -7.39 1.66 4.27; H20 -7.68 1.86 2.52; C21 -6.25 4.07 3.40; H22 -5.40 4.77 3.38; H23 -6.95 4.35 2.59; H24 -6.78 4.18 4.36; Co(s) -0.31 -1.16 0.16; Si(s) -2.45 -0.11 0.14; Co(s) -3.37 2.01 -0.14; Si(s) -5.53 3.08 0.17"}}, "notes": ["Whatever has over nine atoms other than H is in a wider cell than the rest. Each energy is taken against its own cell's clean slab.", "No barrier was sought between the gas and its adsorbed state."], "run_times": ["a search for a fragment's poses with the learned potential PET-MAD (152 atoms): 2,276 s on 16 vCPUs (Intel Xeon).", "a search for a step's saddles with the learned potential PET-MAD (152 atoms): 3,024 s on 16 vCPUs (Intel Xeon).", "rev-vdW-DF2 search for a saddle and its ends in our DFT code, with the learned potential PET-MAD choosing the steps, 2 runs (152 atoms): 679 to 1,117 s each on 16 vCPUs (AMD EPYC).", "rev-vdW-DF2 relaxation of a slab in our DFT code (128 atoms): 64 s on 16 vCPUs (AMD EPYC).", "rev-vdW-DF2 single point on a slab in our DFT code, with a search for lower electronic states, 3 runs (128 to 152 atoms): 55 to 5,592 s each on 16 vCPUs (AMD EPYC, Intel Xeon).", "r²SCAN+rVV10 single point on a slab in our DFT code, with a search for lower electronic states, 2 runs (128 to 152 atoms): 196 to 243 s each on 16 vCPUs (AMD EPYC).", "optB88-vdW single point on a slab in our DFT code, with a search for lower electronic states, 2 runs (128 to 152 atoms): 48 to 63 s each on 16 vCPUs (AMD EPYC).", "RPBE single point on a slab in our DFT code, with a search for lower electronic states, 2 runs (128 to 152 atoms): 37 to 44 s each on 16 vCPUs (AMD EPYC).", "searches for saddles and their ends with a learned potential, and not DFT (152 atoms): 31 s on one shared H100.", "rev-vdW-DF2 force constants of an adsorbate by finite differences in our DFT code, 4 runs (152 atoms): 1,004 to 2,300 s each on 16 vCPUs (AMD EPYC, Intel Xeon)."]}